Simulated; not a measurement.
{"formula": "CaAgO2", "space_group": "Cmmm", "property": "lattice thermal conductivity", "of": {"temperature_K": 300}, "method": {"name": "harmonic phonons by finite displacements in r²SCAN", "program": "Our DFT code for the forces and phonopy 4.13 for the interpolation, with our own scripts for the force constants and sums", "known_error": "In our tests of r²SCAN, 11 of 136 crystals with a measured structure had an imaginary mode, and in 7 crystals whose lowest mode was at 20i to 73i cm⁻¹, VASP's lay within 9 cm⁻¹ of it."}, "notes": ["The electrons are smeared by 0.15 eV, which weakens any anomaly that comes from the Fermi surface.", "In a metal an imaginary mode can depend on the functional: in our test on a compound without moments, one of about 70i cm⁻¹ in r²SCAN was a real 75 in PBEsol.", "The k-points can move a metal's low modes far: in our tests a denser mesh raised one by half in one metal, and made a large imaginary one real in another.", "Wavevectors q are in the reciprocal axes of the conventional cell."], "caution": "Some of these results are doubtful; see the notes after them.", "structure": {"cell": {"a": 6.707, "b": 9.529, "c": 3.302}, "sites": [["Ag", "2a", 0, 0, 0], ["Ag", "2b", 0.5, 0, 0], ["Ca", "4f", 0.25, 0.25, 0.5], ["O", "4h", 0.2082, 0, 0.5], ["O", "4i", 0, 0.2771, 0]], "relaxed_in": "r²SCAN", "starting_structure": "a calculated one from the Materials Project"}, "values": {"conductivity_W_per_m_K": null}, "ground_state": {"method": "r²SCAN", "program": "our DFT code", "energy_above_hull_meV_per_atom": 20, "magnetic_order": "none"}, "notes_on_the_results": {"notes": ["No conductivity was calculated, since the Boltzmann equation needs every phonon to be real.", "The imaginary modes weren't calculated again with more k-points, although too few can make one where the bands are steep.", "There are imaginary modes at 2 of the 6 wavevectors that were calculated. The lowest calculated mode is 108i cm⁻¹ at q = (0, 0, 1/2). It has 100% of its kinetic energy on O, and moves the atoms mostly along c. O moves furthest. So the crystal, as calculated, would distort at 0 K, unless zero-point motion prevents it. Heat can make such a structure stable, which harmonic phonons can't show.", "The remaining notes are on the crystal's structure and ground state.", "The crystal lies 20 meV per atom above another structure of this formula, one built by analogy with a form of SrAgO₂, in space group C2/m.", "By the formula's charges, there are holes on its Ag or its anions, which r²SCAN may spread too far. So the real crystal may have moments or a gap, as most other salts with such holes do in our calculations."]}, "run_times": {"this_property": ["Our DFT code, r²SCAN single point (8 atoms, 960 k-points): 53 s on 4 vCPUs (Intel Xeon).", "Our DFT code, r²SCAN single point, 40 runs: from 11 s (8 atoms, 960 k-points) to 89 s (16 atoms, 480 k-points) on 16 vCPUs, summing to 23 min.", "phonopy, phonon spectrum and thermal properties from given force constants (8 atoms): 2 s on 4 vCPUs (AMD EPYC).", "phonopy, phonon density of states from given force constants (8 atoms): 2 s on 4 vCPUs (AMD EPYC).", "Together these used 6.1 vCPU-hours."]}}